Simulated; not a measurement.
{"formula": "LuNi2O4", "space_group": "Fd-3m", "property": "relaxed structure and formation energy", "method": {"name": "r²SCAN+U (U = 2.4 eV on Ni)", "program": "dft", "known_error": "On oxides and halides with a U in our tests, it missed measured formation enthalpies by 0.03 eV per atom and volumes by 1% on average. Its competing phases and elements may have used any of our builds. Put on one zero, their energies agreed within 0.13 meV per atom in nine of ten, but about one magnetic run in fifty ended in another state."}, "notes": ["A learned potential took the relaxation's first steps, and DFT finished it. No distortion of lower symmetry was looked for, except any that an order of spins or orbitals brings, so the crystal may be unstable against one.", "The hull is built from a list of measured and predicted phases of these elements, in the same method. Most of those were relaxed by a learned potential and then loosely by DFT, which in a few left the potential's cell as it was.", "The energies of the metals with a U, and of O₂, F₂ and Cl₂, each have a shift that is fitted to measured formation enthalpies.", "The states at the Fermi level are averaged over about 0.1 eV.", "The formation energy is relative to hcp Lu (ferromagnetic in r²SCAN, unlike the real metal; the moments lower that metal by about 25 meV per Lu atom), Ni's fitted energy and O₂'s fitted energy.", "Our list of phases has no other structure of this formula, so none was compared.", "r²SCAN+U can choose the wrong magnetic order, or give one to a crystal that really has none."], "caution": "Some of these results are doubtful; see the notes after them.", "values": {"formation_energy_eV_per_atom": -1.973, "energy_above_hull_meV_per_atom": 154, "band_gap_eV": 0.0, "states_at_fermi_level_per_eV_per_atom": 0.49, "unenhanced_sommerfeld_coefficient_mJ_per_K2_per_mol_of_atoms": 1.16, "density_g_per_cm3": 7.45, "volume_Å3_per_atom": 11.35, "magnetic_order": "ferromagnetic", "kind_of_order_is_decided_in_this_method": true, "net_moment_μB_per_formula_unit": 3.0, "dimensions_of_bonding": 3, "is_polar": false, "nearest_neighbours_Å": {"Ni–O": 2.03, "Lu–O": 2.08}, "neighbours": {"Lu": "4 O at 2.08 Å [LuO₄ tetrahedron]", "Ni": "6 O at 2.03 Å [NiO₆ octahedron, angles 83 to 97°]", "O": "3 Ni at 2.03 Å and 1 Lu at 2.08 Å"}, "shortest_distances_of_other_pairs_Å": {"Ni–Ni": 3.04, "Lu–Ni": 3.56, "Lu–Lu": 3.72}, "lowest_mixture_of_other_formulas": [{"formula": "Ni7O8", "space_group": "Fm-3m", "share_of_atoms": 0.429, "formation_energy_eV_per_atom": -1.166, "structure_is_from": "our own calculations"}, {"formula": "LuNiO3", "space_group": "P2_1/c", "share_of_atoms": 0.429, "formation_energy_eV_per_atom": -2.481, "structure_is_from": "the Materials Project"}, {"formula": "Lu2O3", "space_group": "Ia-3", "share_of_atoms": 0.143, "formation_energy_eV_per_atom": -3.949, "structure_is_from": "the Materials Project"}], "energy_above_that_mixture_meV_per_atom": 154}, "structure": {"origin_choice": 2, "cell": {"a": 8.598}, "sites": [["Lu", "8a", 0.125, 0.125, 0.125], ["Ni", "16d", 0.5, 0.5, 0.5], ["O", "32e", 0.2644, 0.2644, 0.2644]], "relaxed_in": "r²SCAN+U (U = 2.4 eV on Ni)", "before_relaxation": {"source": "a calculated one from the Open Quantum Materials Database", "space_group": "Fd-3m", "origin_choice": 2, "cell": {"a": 8.576}, "sites": [["Lu", "8a", 0.125, 0.125, 0.125], ["Ni", "16d", 0.5, 0.5, 0.5], ["O", "32e", 0.2639, 0.2639, 0.2639]]}}, "notes_on_the_results": {"notes": ["In a separate calculation of its elastic constants at 0 K, a strain lowered the structure's energy, so it came out mechanically unstable. These values are for it undistorted.", "Through its 4 O, Lu shares corners with 12 Ni. Through its 6 O, Ni shares edges with 6 Ni, and corners with 6 Lu.", "Occupations of the d shells' natural orbitals, out of 1 for each spin, with U = 2.4 eV on Ni: Ni, majority 1.00 × 3, 0.93 × 2 and minority 1.00 × 2, 0.99, 0.18 × 2.", "The electrons with a U may settle in several states, and this is the lowest that a search found in this cell.", "The crystal comes out as a metal with its U, which suits insulators: a U favours moments, and an order of charges or orbitals that would open a gap can be missed."]}, "run_times": {"relaxation_and_ground_state": ["The learned potential PET-OMat, first guess at the structure, which DFT may not use (14 atoms): 6 s on 4 vCPUs (Intel Xeon).", "r²SCAN+U single point, 8 runs (14 atoms): from 6 s (3×3×3 k-mesh, spin-polarised, light settings) to 25 s (6×6×6 k-mesh, spin-polarised, light settings) on 4 vCPUs, summing to 93 s.", "r²SCAN+U single point, 4 runs (28 atoms, spin-polarised): from 20 s (108 k-points, light settings) to 37 s (256 k-points) on 16 vCPUs (AMD EPYC), summing to 1.7 min.", "r²SCAN+U search for the lowest filling of the orbitals, 2 runs (14 atoms, 16 k-points, spin-polarised, light settings): 11 to 36 s each on 4 vCPUs (Intel Xeon).", "r²SCAN+U relaxation (14 atoms, 6×6×6 k-mesh, spin-polarised, 5 steps): 14 s on 4 vCPUs (Intel Xeon 6975P-C).", "r²SCAN+U relaxation (28 atoms, 108 k-points, spin-polarised, 7 steps): 50 s on 16 vCPUs (AMD EPYC).", "r²SCAN+U single point with band energies, 2 runs (14 atoms, 8×8×8 k-mesh, spin-polarised): 19 s (bands at 68 k-points) and 26 s (bands at 20 k-points) on 4 vCPUs.", "r²SCAN+U single point with band energies (14 atoms, 8×8×8 k-mesh, bands at 7 k-points, spin-polarised): 4 s on one H100 GPU.", "Together these used 54 vCPU-minutes and 4 s of an H100."]}}